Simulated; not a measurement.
{"material": "amorphous B₆₈H₂₇N₅ at 1.881 g/cm³", "nominal_atomic_percent": {"B": 68.0, "H": 27.0, "N": 5.0}, "how_its_cells_were_made": "Learned potentials (NEPs) cooled 6 melts of about 122 atoms (starting temperature 2300 to 2600 K) at 4.9 to 21 K/ps, at the stated density. Of several coolings of each, the amorphous one of lowest energy was annealed by the learned potential PET-MAD. The amorphous ones were 6 from NEP89. VASP, in r²SCAN+rVV10 without spin, then relaxed each glass's atoms at 0 K. Springs hindered gas molecules from forming while it was hot. The density is an input. So fast a quench leaves far more dangling bonds than a real film has, and the composition may really crystallise or unmix.", "caution": "Some of these results are doubtful; see the notes after them.", "remarks": ["The cells together hold free molecules, which a real film might lose: 1 H3N."], "cell": "Number 1 of 5. One cell's values scatter about the glass's.", "atoms_in_the_cell": {"B": 83, "H": 33, "N": 6}, "structure": {"method": "A learned potential's quench, last relaxed in r²SCAN+rVV10 by our DFT code.", "cubic_cell_side_angstrom": 9.639, "positions_angstrom": {"B": [[0.92, 1.92, 2.07], [4.95, 3.25, 9.62], [3.63, 2.54, 6.33], [9.15, 2.98, 8.87], [8.88, 2.12, 1.93], [6.36, 8.64, 0.74], [8.1, 8.05, 0.12], [8.55, 4.06, 7.76], [9.07, 6.68, 9.19], [6.57, 1.24, 3.28], [0.25, 3.18, 0.92], [6.66, 6.92, 3.02], [9.2, 0.52, 5.26], [7.36, 4.6, 4.61], [9.59, 0.38, 1.73], [3.48, 1.49, 7.71], [7.3, 7.58, 1.58], [3.89, 9.45, 9.2], [7.02, 4.71, 7.66], [8.08, 2.63, 0.5], [2.16, 2.03, 0.69], [4.0, 7.98, 8.28], [8.04, 0.99, 0.92], [2.36, 0.34, 9.64], [6.11, 2.86, 2.61], [4.13, 1.63, 4.92], [5.26, 2.77, 5.75], [7.5, 6.92, 8.53], [5.75, 1.25, 4.82], [6.73, 1.92, 6.16], [4.37, 9.52, 7.28], [0.78, 0.21, 8.56], [5.72, 7.25, 8.53], [8.93, 7.06, 1.28], [7.83, 2.45, 3.22], [3.84, 4.45, 0.62], [2.06, 1.63, 8.6], [6.52, 0.58, 1.6], [6.51, 3.32, 0.9], [5.07, 5.8, 5.98], [8.05, 5.27, 8.9], [4.65, 5.21, 1.9], [3.61, 2.75, 1.11], [0.39, 1.74, 7.98], [6.49, 6.82, 6.07], [7.26, 7.47, 4.62], [1.77, 0.52, 1.59], [6.63, 5.1, 6.13], [6.93, 0.93, 7.67], [0.09, 1.99, 6.26], [5.21, 6.11, 3.13], [5.29, 2.03, 1.24], [5.07, 4.25, 3.31], [8.32, 1.37, 8.85], [5.31, 0.34, 0.38], [5.18, 0.91, 8.33], [4.74, 9.61, 5.44], [7.99, 6.04, 3.76], [7.75, 6.01, 2.03], [7.93, 6.04, 5.43], [8.11, 2.45, 7.24], [4.37, 5.54, 4.49], [0.65, 0.4, 6.75], [3.29, 0.72, 6.18], [8.99, 9.49, 0.05], [6.43, 0.2, 6.03], [1.0, 9.07, 0.44], [8.93, 5.42, 0.86], [5.53, 4.3, 5.09], [5.53, 4.76, 0.48], [7.44, 8.93, 7.03], [7.15, 5.02, 0.79], [4.4, 2.69, 2.72], [3.45, 4.05, 2.32], [1.21, 3.02, 8.95], [9.05, 8.83, 6.49], [7.79, 9.0, 5.24], [7.5, 0.95, 4.67], [4.86, 2.48, 7.61], [4.81, 8.15, 0.17], [5.34, 7.11, 4.66], [6.35, 5.67, 8.98], [8.28, 2.29, 5.48]], "H": [[0.43, 6.83, 8.58], [1.3, 2.29, 3.14], [1.26, 4.99, 1.38], [3.04, 7.28, 8.16], [3.19, 5.5, 4.5], [0.18, 7.39, 1.96], [4.97, 3.57, 8.26], [0.01, 7.8, 6.44], [9.32, 4.44, 6.94], [2.84, 3.41, 6.2], [0.26, 0.49, 4.31], [4.26, 6.41, 2.25], [3.1, 5.11, 9.61], [4.71, 8.77, 3.55], [4.34, 5.78, 6.92], [9.27, 9.32, 2.63], [1.32, 6.91, 4.69], [2.01, 6.85, 3.23], [9.2, 3.72, 4.21], [4.16, 7.51, 0.94], [3.66, 1.88, 3.72], [2.5, 0.08, 2.44], [0.86, 2.78, 5.81], [9.15, 6.21, 3.56], [2.12, 8.64, 6.29], [1.66, 4.04, 8.53], [1.05, 8.09, 3.6], [4.5, 8.14, 7.13], [2.4, 4.29, 2.81], [8.96, 6.09, 5.99], [1.72, 9.56, 5.03], [3.46, 8.12, 4.4], [1.31, 7.93, 0.52]], "N": [[6.76, 7.6, 7.4], [0.34, 4.57, 1.3], [4.48, 8.4, 4.48], [8.26, 3.39, 4.41], [1.98, 9.62, 6.01], [1.78, 7.49, 3.98]]}}, "density": {"method": "It's an input.", "g_per_cm3": 1.88}, "pressure": {"method": "The static pressure at that density, in r²SCAN+rVV10 by our DFT code.", "known_error": "It was within 1.5 GPa of VASP's in 19 films. It depends on the quench, and isn't a prediction of a deposited film's stress.", "gpa": 3.9}, "thermal_conductivity": {"method": "Calculated by the harmonic theory of Allen and Feldman, in r²SCAN+rVV10 without spin, by our plane-wave PAW DFT code. That relaxed the cell's atoms again at its volume, to 0.003 eV/Å, and found its force constants by perturbation theory, at 500 eV and the k-point (¼, ¼, ¼). They were interpolated to 4×4×4 wavevectors. The long-ranged forces of the Born charges are left out in this cell, and the levels there are smeared by 0.05 eV. A mode's diffusivity sums its couplings to the others by the heat flux, and we gave that sum's delta function a Gaussian's standard deviation of 2.1 meV, which is four spacings of the lower half of the modes. The modes have Bose–Einstein statistics, and the structure is frozen at every temperature. Anharmonicity, the long free paths of sound waves, any electrons' heat and a film's interfaces are left out.", "known_error": "It failed its check, and can read far too low. For 17 films of silicon nitride, silicon and carbon at room temperature, it gave a median 0.7 of the measured value, and 0.4 to 1.0 for eight in ten. It told them apart no better than one constant does. Hydrogenated silicon came out at a third of the measured value, and a bulk diamond-like carbon at under a tenth. Three carbon films read 0.8 to 1.5 at room temperature, and 0.4 to 0.9 at 100 K.", "cautions": ["Some of these results are doubtful; see the notes after them."], "at_300_k_w_per_m_k": 0.98, "along_x_y_and_z_at_300_k_w_per_m_k": [0.881, 1.08, 0.979], "by_temperature_w_per_m_k": {"100 K": 0.333, "150 K": 0.537, "200 K": 0.716, "250 K": 0.863, "300 K": 0.98, "400 K": 1.14, "500 K": 1.24, "600 K": 1.3}, "notes_on_the_results": {"cautions": ["In this cell, halving or doubling the Gaussian changes the value at 100 K by 23%.", "Its response to a field was very uneven, or off by over 10% by the program's estimate, so it was run again without the field."]}}, "notes_on_the_results": {"caution": ["Some or all of this glass's cells have partly unmixed, into domains about as wide as a cell. So the values can depend on the cell's size, and needn't be a uniform glass's."], "remarks": ["One melt gave no relaxation. The relaxation stalled."]}, "run_times": ["r²SCAN+rVV10 relaxation, perturbation theory with a field and Allen–Feldman sums in our DFT code (122 atoms): 456 s on 16 vCPUs (AMD EPYC).", "r²SCAN+rVV10 relaxation, perturbation theory and Allen–Feldman sums in our DFT code (122 atoms): 443 s on 16 vCPUs (AMD EPYC)."]}